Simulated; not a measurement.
{"formula": "Sr3Rh4Ga4", "space_group": "I-43m", "property": "orbital make-up of the electronic states", "method": {"name": "r²SCAN, with Löwdin's projections of the states", "program": "our DFT code", "known_error": "In our tests on 61 crystals, our DFT code and VASP agreed within 0.05 eV on a centre and 1 point on a share nine times in ten, but another choice of orbitals often changes a share by 10 to 60% of itself, and typically moves a centre by 0.1 eV, or by 0.3 for an early metal's d and 0.7 for a metal's p."}, "notes": ["Our DFT code projects the states on free atoms' orbitals, made orthogonal by Löwdin's method, and our own script averages over energy, so counts and shares are approximate.", "A shell's centre is the mean energy of the middle 80% of its filled states, over all its element's atoms, and its marks are the means around their 10% and 90% points. Its count includes its share of the bonds, so a formally empty shell has one too.", "Energies are from the Fermi level, and states are counted down to −12 eV, or −17 for Ga 4s and Ga 4p. A shell may have gaps between its marks, so its centre is a mean and needn't be a level. Weight in a distant band can pull a mark far out, and the centre too.", "Densities of states are of both spins, and are converged to about 5%, except beside narrow peaks and in dips. Those at the Fermi level are averaged over about 0.1 eV, so beside a steep edge they take in its tail.", "The rest of the states lies in shells that aren't named, such as most elements' outer s, or in no orbital, as between the atoms. Most metals' empty p shells aren't projected on, so their neighbours' counts and shares take in part of that weight.", "The empty d shell of Sr is projected on for the shares, and not for the counts.", "The d shell of Sr is wide enough to take in part of the neighbours' states, so its weight at the Fermi level can be too high."], "structure": {"cell": {"a": 7.742}, "sites": [["Sr", "6b", 0, 0.5, 0.5], ["Rh", "8c", 0.1296, 0.1296, 0.1296], ["Ga", "8c", 0.3114, 0.3114, 0.3114]], "relaxed_in": "r²SCAN", "starting_structure": "a calculated one, made by putting other elements into a structure from the Materials Project or the Crystallography Open Database and relaxing it with the learned potential PET-OMat"}, "values": {"filled_shells": {"Rh 4d": {"electrons_per_atom": 8.5, "centre_eV": -2.36, "lower_mark_eV": -4.1, "upper_mark_eV": -1.1}, "Ga 4s": {"electrons_per_atom": 1.4, "centre_eV": -6.46, "lower_mark_eV": -7.5, "upper_mark_eV": -2.6}, "Ga 4p": {"electrons_per_atom": 2.3, "centre_eV": -2.36, "lower_mark_eV": -4.1, "upper_mark_eV": -0.4}}, "states_at_the_fermi_level_per_eV_per_atom": 0.45, "mean_states_per_eV_per_atom_in_ranges_from_the_fermi_level": {"−1.5 to 0 eV": 0.7, "−0.3 to 0 eV": 0.57, "0 to 0.3 eV": 0.54, "0 to 1.5 eV": 0.39}, "shares_at_the_fermi_level_percent": {"Rh 4d": 36, "Ga 4p": 32, "Sr 4d": 20, "Ga 4s": 4, "the rest": 8}, "states_at_the_fermi_level_per_eV_per_atom_of_its_element": {"Sr 4d": 0.32, "Rh 4d": 0.44, "Ga 4s": 0.049, "Ga 4p": 0.4}}, "ground_state": {"method": "r²SCAN", "program": "our DFT code", "energy_above_hull_meV_per_atom": 29, "magnetic_order": "none"}, "notes_on_the_results": {"notes": ["Within 1.5 eV of the Fermi level the density of states, per eV and atom and averaged over about 0.1 eV, is highest (1.51) at −1.40 eV. It stays above half of that from −1.93 to −1.02 eV, which reaches beyond those 1.5 eV. Within 1.5 eV of the Fermi level it is lowest (0.15) at −0.85 eV."]}, "run_times": {"this_property": ["Our DFT code, r²SCAN single point with density of states, 2 runs (11 atoms, 7×7×7 k-mesh, 12×12×12 k-mesh for the density of states): 21 s each on 16 vCPUs (AMD EPYC).", "Of these, the runs added for the analysis of the shells (methods run: r²SCAN) used 5.6 vCPU-minutes.", "Of these, the runs added for the analysis of the Fermi level (methods run: r²SCAN) used 5.6 vCPU-minutes.", "A calculation may also rest on runs that weren't added for it."]}}